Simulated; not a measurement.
{"formula": "La5Si2As", "space_group": "I4/mcm", "property": "magnetic ground state among collinear orders", "method": {"name": "r²SCAN", "program": "dft", "known_error": "On metals with no moment on V to Ni or in an f shell in our tests, it told rightly whether a magnet has a net moment or is an antiferromagnet in 4 of 7, gave moments to 7 of 18 that have no magnetic order, and made weak magnets' moments several times too large. Its competing phases and elements may have used any of our builds. Put on one zero, their energies agreed within 0.13 meV per atom in nine of ten, but about one magnetic run in fifty ended in another state."}, "notes": ["The moments are spins alone, and a site's is that within a sphere whose radius is about 0.4 of its atom's shortest bond.", "A label such as La1 counts that element's sites, in the structure's order.", "The polarisation is averaged over about 0.1 eV.", "r²SCAN can give a metal moments that are too large, or that the real one lacks, and can choose the wrong order."], "caution": "Some of these results are doubtful; see the notes after them.", "structure": {"cell": {"a": 8.011, "c": 14.096}, "sites": [["La", "4c", 0, 0, 0], ["La", "16l", 0.1754, 0.6754, 0.1454], ["Si", "8h", 0.3874, 0.8874, 0], ["As", "4a", 0, 0, 0.25]], "relaxed_in": "r²SCAN", "starting_structure": "a calculated one from the Alexandria database"}, "values": {"magnetic_order": "ferromagnetic", "kind_of_order_is_decided_in_this_method": true, "net_moment_μB_per_formula_unit": 1.83, "magnetisation_T": 0.094, "site_moments_μB": {"La1": 0.49, "La2": 0.12}, "spin_polarisation_at_fermi_level_percent": 37, "list_of_orders": [{"order": "parallel spins", "energy_meV_per_magnetic_atom": 0}, {"order": "spins opposed in none of the La1–La1 pairs at 5.66 Å and half at 7.05 Å", "energy_meV_per_magnetic_atom": 7.3}, {"order": "spins opposed in none of the La1–La1 pairs at 5.66 Å and all at 7.05 Å", "energy_meV_per_magnetic_atom": 32}, {"order": "spins opposed in half of the La1–La1 pairs at 5.66 Å and half at 7.05 Å", "energy_meV_per_magnetic_atom": 57}, {"order": "spins opposed in all of the La1–La1 pairs at 5.66 Å and all at 7.05 Å (0.4 μB on La)", "energy_meV_per_magnetic_atom": 105}]}, "ground_state": {"method": "r²SCAN", "program": "dft", "energy_above_hull_meV_per_atom": 43}, "notes_on_the_results": {"notes": ["By their coarse meshes of k-points, the list's energies can be several meV off.", "This is the lowest state found from nine collinear starts. The list's distances and energies, per magnetic atom, are from rougher runs with fewer k-points, on the structure relaxed from parallel spins. With the two compared states relaxed and with the full k-points, the best other state lies 7.8 meV per magnetic atom higher. Most of the moment lies outside the spheres of the atoms that count as magnetic, so these energies aren't couplings between those atoms' spins. The best other state turns over less often than the simplest orders do, as with two layers up and two down, or unevenly, as with one spin in four. Against parallel spins, the lowest of the simplest lies at +31 meV per magnetic atom with the full k-points. The list leaves out further states, from +82 up. The atoms that count as magnetic here are 1/5 of the La."]}}